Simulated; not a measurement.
{"formula": "Ca3Au9In2", "space_group": "Immm", "property": "Bader charges", "method": {"name": "r²SCAN, with Bader's analysis of the density", "program": "our DFT code", "known_error": "In our tests on over 100 crystals, our DFT code's and VASP's mean charges of an element differed by 0.01 e in the median, and by about 0.3 e at most, in perchlorates, where our DFT code's match a calculation with all the electrons."}, "notes": ["Sites are numbered by element in the order of the structure's list, and are given only where an element's atoms differ by 0.05 e or more.", "A Bader charge is not an oxidation state: in a salt it's usually smaller, and in an alloy it also counts how the atoms share the space.", "Our own script averages the atoms' charges, and gives any maximum of the density on a bond between two like atoms of a non-metal or metalloid to those atoms.", "Electrons between the atoms, as in an electride, count as an atom's unless the density has a maximum there.", "The values leave out spin–orbit coupling."], "structure": {"cell": {"a": 4.233, "b": 10.613, "c": 13.453}, "sites": [["Ca", "2a", 0, 0, 0], ["Ca", "4i", 0, 0, 0.2904], ["Au", "2d", 0.5, 0, 0.5], ["Au", "8l", 0, 0.2995, 0.1463], ["Au", "8l", 0, 0.3735, 0.3502], ["In", "4h", 0, 0.1885, 0.5]], "relaxed_in": "r²SCAN", "starting_structure": "a calculated one from the Alexandria database"}, "values": {"mean_charges_e": {"Ca": 1.48, "Au": -0.65, "In": 0.69}, "charges_of_unlike_sites_e": {"Au1": -0.66, "Au2": -0.59, "Au3": -0.7}, "mean_basin_volumes_Å3": {"Ca": 13.8, "Au": 24.9, "In": 18.4}}, "ground_state": {"method": "r²SCAN", "program": "our DFT code", "energy_above_hull_meV_per_atom": 39, "magnetic_order": "none"}, "run_times": {"this_property": ["Our DFT code, r²SCAN single point with Bader charges (14 atoms, 288 k-points): 19 s on 16 vCPUs (AMD EPYC)."]}}